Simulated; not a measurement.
{"formula": "BaLaCuSe3", "space_group": "Pnma", "property": "electric field gradients and quadrupole couplings", "method": {"name": "r²SCAN+rVV10", "program": "dft", "known_error": "In our tests on 74 crystals, 83 quadrupole couplings of various elements lay typically 10% from the measured ones, and within 25% four times in five, though small ones can be far off."}, "notes": ["The gradients are for atoms at rest. Vzz is the tensor's principal value of largest size. A coupling is the size of eQVzz/h, for the isotope's tabulated quadrupole moment Q (Stone, IAEA, INDC(NDS)-0833, 2021). A site's number counts its element's sites in the structure's order.", "The remaining notes are on the crystal's structure and ground state.", "r²SCAN+rVV10 puts Cu's and Ag's filled d levels too high, so such a compound's gap is typically 0.6 to 1.1 eV too narrow, and can close."], "caution": "Some of these results are doubtful; see the notes after them.", "structure": {"cell": {"a": 11.218, "b": 4.275, "c": 13.792}, "sites": [["Ba", "4c", 0.2188, 0.25, 0.005], ["La", "4c", 0.4873, 0.25, 0.7655], ["Cu", "4c", 0.2623, 0.25, 0.2831], ["Se", "4c", 0.0965, 0.25, 0.399], ["Se", "4c", 0.2435, 0.25, 0.6821], ["Se", "4c", 0.4467, 0.25, 0.3795]], "relaxed_in": "r²SCAN+rVV10", "starting_structure": "a calculated one from the Materials Project"}, "values": {"sites": {"Ba": {"Vzz_1e21_V_per_m2": 2.05, "asymmetry": 0.84, "isotope": "137Ba", "quadrupole_coupling_size_MHz": 11.7, "highest_NQR_line_MHz": 6.52}, "La": {"Vzz_1e21_V_per_m2": 3.58, "asymmetry": 0.26, "isotope": "139La", "quadrupole_coupling_size_MHz": 17.8, "highest_NQR_line_MHz": 3.79}, "Cu": {"Vzz_1e21_V_per_m2": -1.3, "asymmetry": 0.01, "Vzz_axis": "at 27° to its shortest bond (to Se)", "isotope": "63Cu", "quadrupole_coupling_size_MHz": 6.94, "highest_NQR_line_MHz": 3.47}, "Se1": {"Vzz_1e21_V_per_m2": 11.6, "asymmetry": 0.19}, "Se2": {"Vzz_1e21_V_per_m2": 11.4, "asymmetry": 0.89}, "Se3": {"Vzz_1e21_V_per_m2": 9.71, "asymmetry": 0.08}}}, "ground_state": {"method": "r²SCAN+rVV10", "program": "dft", "energy_above_hull_meV_per_atom": 0, "magnetic_order": "none"}, "notes_on_the_results": {"notes": ["Among the atoms of Cu, Vzz lies along 2 different directions.", "By Löwdin's projections, Cu's d orbitals hold 9.80 electrons, and dxy + dx²−y² − (dxz + dyz)/2 − dz² is +0.02, with z along the axis of Vzz. These counts move charge from anions to cations, so they compare only between sites with like neighbours, and to about 0.03 electron. A positive imbalance makes Vzz more positive, but uneven p orbitals, which aren't counted, often outweigh it.", "Where the asymmetry is near 1, Vzz's sign and axis say little.", "The remaining notes are on the crystal's structure and ground state.", "An estimate puts this formula's other structure higher. It rests on a stored DFT result in the DFT code's r²SCAN, shifted by a fit to the scale of the DFT code's r²SCAN+rVV10. Only the shift depends on a structure that a learned potential relaxed."]}, "run_times": {"this_property": ["r²SCAN+rVV10 single point with electric field gradients (24 atoms, 72 k-points): 28 s on 16 vCPUs (AMD EPYC).", "r²SCAN+rVV10 single point (24 atoms, 72 k-points): 31 s on 16 vCPUs (AMD EPYC).", "Together these used 16 vCPU-minutes."]}}